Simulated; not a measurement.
{"formula": "Sr2Au3Ga4Sn", "space_group": "P-4m2", "property": "Bader charges", "method": {"name": "r²SCAN, with Bader's analysis of the density", "program": "our DFT code", "known_error": "In our tests on over 100 crystals, our DFT code's and VASP's mean charges of an element differed by 0.01 e in the median, and by about 0.3 e at most, in perchlorates, where our DFT code's match a calculation with all the electrons."}, "notes": ["Sites are numbered by element in the order of the structure's list, and are given only where an element's atoms differ by 0.05 e or more.", "A Bader charge is not an oxidation state: in a salt it's usually smaller, and in an alloy it also counts how the atoms share the space.", "Our own script averages the atoms' charges, and gives any maximum of the density on a bond between two like atoms of a non-metal or metalloid to those atoms.", "Electrons between the atoms, as in an electride, count as an atom's unless the density has a maximum there.", "The values leave out spin–orbit coupling."], "structure": {"cell": {"a": 4.46, "c": 11.07}, "sites": [["Sr", "2g", 0, 0.5, 0.258], ["Au", "1a", 0, 0, 0], ["Au", "2g", 0, 0.5, 0.624], ["Ga", "1c", 0.5, 0.5, 0.5], ["Ga", "1d", 0, 0, 0.5], ["Ga", "2g", 0, 0.5, 0.8536], ["Sn", "1b", 0.5, 0.5, 0]], "relaxed_in": "r²SCAN", "starting_structure": "a calculated one from the Alexandria database"}, "values": {"mean_charges_e": {"Sr": 1.42, "Au": -1.17, "Ga": 0.19, "Sn": -0.07}, "charges_of_unlike_sites_e": {"Au1": -0.98, "Au2": -1.27, "Ga1": 0.35, "Ga2": 0.34, "Ga3": 0.03}, "mean_basin_volumes_Å3": {"Sr": 19.2, "Au": 27.9, "Ga": 18.1, "Sn": 25.5}}, "ground_state": {"method": "r²SCAN", "program": "our DFT code", "energy_above_hull_meV_per_atom": 9, "magnetic_order": "none"}, "run_times": {"this_property": ["Our DFT code, r²SCAN single point with Bader charges (10 atoms, 384 k-points): 41 s on 4 vCPUs (AMD EPYC)."]}}